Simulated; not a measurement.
{"formula": "NiS", "space_group": "R3m", "property": "relaxed structure and ground state", "method": {"name": "PBE+D3", "program": "dft", "in_general": "The crystal is relaxed with density functional theory in a plane-wave PAW code, using PBE+D3, with spin. That is PBE, a GGA functional, with the D3(BJ) correction for dispersion forces. DFT starts from a learned potential's guess (PET-MAD or PET-OMat) where that lies near the starting structure, and from the starting structure too where the guess goes far. A few collinear magnetic orders are tried wherever a moment survives, and the relaxation keeps the starting symmetry unless such an order lowers it. All this is at 0 K, for perfectly ordered crystals, without zero-point energy, spin–orbit coupling or a Hubbard U."}, "caution": "Some of these results are doubtful; see the notes after them.", "structure": {"cell": {"a": 9.457, "c": 3.111}, "sites": [["Ni", "9b", 0.0886, 0.9114, 0], ["S", "9b", 0.2209, 0.7791, 0.1453]], "relaxed_in": "PBE+D3", "starting_structure": "a measured one from the Crystallography Open Database", "before_relaxation": {"space_group": "R3m", "cell": {"a": 9.607, "c": 3.143}, "sites": [["Ni", "9b", 0.0877, 0.9123, 0], ["S", "9b", 0.2211, 0.7789, 0.1421]]}}, "values": {"volume_Å3_per_atom": 13.39, "density_g_per_cm3": 5.63, "formation_energy_eV_per_atom": -0.452, "band_gap_eV": 0.0, "magnetic_order": "none"}, "measured": ["Measured at an unlisted temperature: a = 9.607 Å and c = 3.143 Å (Grice and Ferguson, The Canadian Mineralogist 12, 248, 1974; COD 9004078). The relaxed volume is 4.1% smaller. In the measured cell, the relaxed fractional coordinates put every atom within 0.02 Å of its measured place."], "notes_on_the_results": {"notes": ["Relaxed NiS: space group R3m, 6 atoms in the primitive cell, 13.39 Å³ per atom, 5.63 g/cm³", "Neighbours: Ni has 5 S (1 at 2.21, 2 at 2.25 and 2 at 2.34 Å) and 2 Ni at 2.52 Å. S has 5 Ni (1 at 2.21, 2 at 2.25 and 2 at 2.34 Å).", "Formation energy: −0.452 eV per atom, from ferromagnetic fcc Ni (space group Fm-3m) and orthorhombic S₈ (space group Fddd).", "D3's coefficients for Ni aren't steady in this crystal. As its lengths go from 85% to 102%, their change moves D3's energy by 18.5 meV per atom, by the program s-dftd3. In our tests of HSE06+D3, crystals in which it moved by over 8 meV per atom typically came out 2% larger in volume than in r²SCAN+rVV10, and others 3% smaller. So this cell and its energy may be false.", "Magnetism: no moments. No lower state came from starting with parallel or opposed spins.", "Band gap (PBE+D3): none, so it is a metal. The density of states at the Fermi level, averaged over about 0.1 eV, is 0.48 per eV per atom."], "on_the_method": {"caveats": ["D3's coefficients for Ni aren't steady in this crystal. As its lengths go from 85% to 102%, their change moves D3's energy by 18.5 meV per atom, by the program s-dftd3. In our tests of HSE06+D3, crystals in which it moved by over 8 meV per atom typically came out 2% larger in volume than in r²SCAN+rVV10, and others 3% smaller. So this cell and its energy may be false.", "D3's coefficients change steeply with this crystal's size, which may have given it a false cell, energy, modulus or magnetic order."]}}, "run_times": {"this_calculation": ["PBE+D3 single point, 10 runs: from 4 s (6 atoms, 432 k-points, light settings) to 22 s (12 atoms, 216 k-points, spin-polarised, light settings) on 4 vCPUs (AMD EPYC), summing to 1.7 min.", "PBE+D3 relaxation (6 atoms, 540 k-points, 7 steps): 9 s on 4 vCPUs (AMD EPYC).", "PBE+D3 single point with band energies (6 atoms, 686 k-points, bands at 306 k-points): 15 s on 4 vCPUs (AMD EPYC).", "s-dftd3, D3 dispersion energies at several volumes (6 atoms): 1 s on 4 vCPUs (AMD EPYC).", "Together these used 8.5 vCPU-minutes."]}}